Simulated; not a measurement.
{"formula": "Cs2B12Br12", "space_group": "R-3", "property": "relaxed structure and formation energy", "method": {"name": "r²SCAN+rVV10", "program": "dft"}, "notes": ["A learned potential took the relaxation's first steps, and DFT finished it. No distortion of lower symmetry was looked for, except any that an order of spins or orbitals brings, so the crystal may be unstable against one.", "The hull is built from a list of measured and predicted phases of these elements, in the same method. Most of those were relaxed by a learned potential and then loosely by DFT, which in a few left the potential's cell as it was.", "A label such as Cs1 counts that element's sites, in the structure's order.", "Our list of phases has no other structure of this formula, so none was compared.", "The gap in r²SCAN+rVV10 is typically 20 to 30% too narrow, by our tests."], "values": {"formation_energy_eV_per_atom": -0.771, "energy_above_hull_meV_per_atom": 0, "cohesive_energy_eV_per_atom": 4.42, "band_gap_eV": 3.16, "gap_is_direct": true, "least_direct_gap_eV": 3.16, "density_g_per_cm3": 3.47, "volume_Å3_per_atom": 24.89, "magnetic_order": "none", "dimensions_of_bonding": 3, "is_polar": false, "nearest_neighbours_Å": {"B–B": 1.77, "B–Br": 1.95, "Cs–Br": 3.65}, "neighbours": {"Cs1": "12 Br at 3.68 to 3.92 Å [distorted CsBr₁₂ icosahedron]", "Cs2": "9 Br (3 at 3.65, 3 at 3.72 and 3 at 4.33 Å) [3 more Br at 5.01 Å]", "B1, B2, B3 and B4": "5 B at 1.77 to 1.79 Å and 1 Br at 1.95 to 1.96 Å", "Br1 and Br4": "1 B at 1.95 to 1.96 Å and 2 Cs at 3.65 to 3.92 Å", "Br2": "1 B at 1.95 Å and 2 Cs at 3.72 and 4.33 Å", "Br3": "1 B at 1.95 Å and 1 Cs at 3.82 Å"}, "shortest_distances_of_other_pairs_Å": {"Cs–B": 4.68}, "lowest_mixture_of_other_formulas": [{"formula": "CsBBr4", "space_group": "P2_1/c", "share_of_atoms": 0.462, "formation_energy_eV_per_atom": -1.124, "structure_is_by_analogy": true}, {"formula": "B", "share_of_atoms": 0.333}, {"formula": "BBr3", "space_group": "P6_3/m", "share_of_atoms": 0.205, "formation_energy_eV_per_atom": -0.555, "structure_is_from": "the Materials Project"}], "energy_above_that_mixture_meV_per_atom": -139}, "structure": {"cell": {"a": 9.819, "c": 46.512}, "sites": [["Cs", "6c", 0, 0, 0.1269], ["Cs", "6c", 0, 0, 0.2874], ["B", "18f", 0.0218, 0.1142, 0.529], ["B", "18f", 0.034, 0.9163, 0.9712], ["B", "18f", 0.036, 0.1839, 0.493], ["B", "18f", 0.0549, 0.8641, 0.0069], ["Br", "18f", 0.0162, 0.745, 0.1833], ["Br", "18f", 0.0409, 0.2582, 0.6508], ["Br", "18f", 0.0436, 0.2446, 0.5622], ["Br", "18f", 0.0713, 0.8192, 0.9377]], "relaxed_in": "r²SCAN+rVV10", "before_relaxation": {"source": "a calculated one from the Materials Project", "space_group": "R-3", "cell": {"a": 10.008, "c": 48.068}, "sites": [["Cs", "6c", 0, 0, 0.1267], ["Cs", "6c", 0, 0, 0.2913], ["B", "18f", 0.0204, 0.1119, 0.5281], ["B", "18f", 0.0296, 0.9149, 0.972], ["B", "18f", 0.0333, 0.1801, 0.4933], ["B", "18f", 0.0475, 0.8622, 0.0067], ["Br", "18f", 0.0175, 0.7383, 0.182], ["Br", "18f", 0.0367, 0.2698, 0.6513], ["Br", "18f", 0.0429, 0.2408, 0.5603], ["Br", "18f", 0.0625, 0.8164, 0.9396]]}}, "notes_on_the_results": {"notes": ["The formation energy is relative to bcc Cs, α-rhombohedral B and solid Br₂.", "The relaxed crystal is itself among the listed phases, one from the Materials Project, and the Materials Project or the COD lists a sample in its space group.", "No moments survive from a start with parallel spins.", "The band gap is direct, at Γ."], "on_the_method": {"known_error": "On compounds with a large volume per atom in our tests, it missed measured formation enthalpies by 0.06 eV per atom and volumes by 1.7% on average. Its competing phases and elements may have used any of our builds. Put on one zero, their energies agreed within 0.13 meV per atom in nine of ten, but about one magnetic run in fifty ended in another state."}}, "run_times": {"relaxation_and_ground_state": ["The learned potential PET-MAD, first guess at the structure, which DFT may not use (52 atoms): 17 s on 4 vCPUs (AMD EPYC).", "r²SCAN+rVV10 single point, 2 runs (52 atoms): 13 s (32 k-points) and 16 s (16 k-points, spin-polarised) on 16 vCPUs (AMD EPYC).", "r²SCAN+rVV10 relaxation (52 atoms, 16 k-points, 5 steps): 15 s on 16 vCPUs (AMD EPYC).", "r²SCAN+rVV10 single point with band energies, 2 runs (52 atoms, 16 k-points): 10 s (bands at 3 k-points) and 27 s (bands at 33 k-points) on 16 vCPUs (AMD EPYC).", "Together these used 23 vCPU-minutes."]}}